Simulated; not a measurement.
{"formula": "NaAlSiS4", "space_group": "Cmcm", "property": "effective masses", "method": {"name": "r²SCAN without spin–orbit coupling or phonons, as the bare bands' conductivity masses, averaged over each edge's carriers at 300 K", "program": "The DFT code and BoltzTraP2 26.3.1", "known_error": "In our tests against HSE06 with spin–orbit coupling, r²SCAN's mean masses were 8% off for the electrons of 12 semiconductors and 13% off for the holes of nine, which were mostly too light."}, "notes": ["A carrier's mass is the harmonic mean over directions.", "The distance to the next band is the least at one k-point, among the states within 0.1 eV of the edge.", "Values are capped at 50 mₑ. A heavier mass is only rough, and the interpolation's noise can make it far too light.", "Coordinates of k are in the reciprocal axes of the conventional cell.", "The remaining notes are on the crystal's structure and ground state.", "The gap in r²SCAN is typically 20 to 30% too narrow, by our tests."], "caution": "The crystal's structure or ground state is in some doubt; see the notes after the results.", "structure": {"cell": {"a": 7.752, "b": 11.313, "c": 7.083}, "sites": [["Na", "4a", 0, 0, 0], ["Al", "4c", 0, 0.3714, 0.25], ["Si", "4c", 0, 0.6322, 0.25], ["S", "8f", 0, 0.2538, 0.5099], ["S", "8g", 0.2104, 0.51, 0.25]], "relaxed_in": "r²SCAN", "starting_structure": "a calculated one from the Alexandria database"}, "values": {"electron_mass_mₑ": 0.42, "electron_masses_by_direction_mₑ": {"along c": 0.17, "along a": 1.3, "along b": 1.5}, "electron_density_of_states_mass_mₑ": 0.66, "effective_density_of_conduction_states_at_300_K_per_cm3": 1.4e+19, "conduction_bottom_at": "Γ", "distance_to_the_next_conduction_band_eV": 0.46, "hole_mass_mₑ": 1.4, "hole_masses_by_direction_mₑ": {"along c": 0.46, "along a": "over 50", "along b": "over 50"}, "hole_density_of_states_mass_mₑ": 6.4, "effective_density_of_valence_states_at_300_K_per_cm3": 4.1e+20, "valence_top_at": "zone-boundary point k = (0, 1, 0)", "distance_to_the_next_valence_band_eV": 0.22}, "ground_state": {"method": "r²SCAN", "program": "dft", "energy_above_hull_meV_per_atom": 44, "magnetic_order": "none"}, "notes_on_the_results": {"notes": ["Holes, whose edge lies at the zone-boundary point k = (0, 1, 0): 0.46 mₑ along c, 87 along a and 540 along b, with a harmonic mean of 1.38. Their density-of-states mass, with all bands and valleys, is 6.44 mₑ. At the edge's own wavevector, the next band lies 0.49 eV lower. Among the states within 0.1 eV of the edge, that vertical distance falls to about 0.22 eV.", "The remaining notes are on the crystal's structure and ground state.", "The crystal lies 44 meV per atom above another structure of this formula, one from our own calculations in space group P4/nbm."]}, "run_times": {"this_property": ["r²SCAN single point with band energies (14 atoms, 36 k-points, bands at 39 k-points): 25 s on 4 vCPUs (Intel Xeon).", "r²SCAN single point with band energies, 5 runs (14 atoms, 36 k-points): from 7 s (bands at 157 k-points) to 24 s (bands at 320 k-points) on 16 vCPUs (Intel Xeon), summing to 69 s.", "BoltzTraP2, band interpolation and Boltzmann transport (14 atoms, 5 bands, 684 irreducible k-points): 14 s on 4 vCPUs (Intel Xeon).", "Together these used 21 vCPU-minutes."]}}